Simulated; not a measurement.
{"formula": "SiAt4O12", "space_group": "P-1", "property": "relaxed structure and formation energy", "method": {"name": "r²SCAN", "program": "our DFT code", "known_error": "On oxides and halides in our tests, it missed measured formation enthalpies by 0.07 eV per atom and volumes by 1% on average."}, "notes": ["The values with spin–orbit coupling rest on a further run, with no atom moved. All the others leave it out. In our tests on six compounds, our DFT code and VASP differed by 0.01 eV per atom on average in the coupling's effect on the formation energy.", "The hull is built from a list of measured and predicted phases of these elements, in the same method. Most of those were relaxed by a learned potential and then loosely by DFT, which in a few left the potential's cell as it was.", "A label such as At1 counts that element's sites, in the structure's order.", "Our list of phases has no other structure of this formula, so none was compared.", "Nearly all the compounds of At from which the hull is built are copies of like elements' compounds, so a missing competing phase is likelier than usual.", "Spin–orbit coupling, left out unless a result names it, is strong in At. In our r²SCAN tests it raised four astatides' formation energies by 0.2 eV per At atom, lowered KAtF₄'s by as much, and narrowed the astatides' gaps by up to 0.9 eV.", "Astatine has no stable isotope, so this crystal is radioactive.", "The gap in r²SCAN is typically 20 to 30% too narrow, by our tests.", "With spin–orbit coupling a gap in r²SCAN is usually too narrow, so it needn't be nearer the real one than the gap without."], "structure": {"cell": {"a": 4.955, "b": 6.085, "c": 7.97, "alpha": 87.79, "beta": 87.39, "gamma": 89.38}, "sites": [["Si", "1a", 0, 0, 0], ["At", "2i", 0.0119, 0.7129, 0.3285], ["At", "2i", 0.4912, 0.7847, 0.7346], ["O", "2i", 0.1787, 0.0426, 0.1875], ["O", "2i", 0.1792, 0.5729, 0.6132], ["O", "2i", 0.1614, 0.2248, 0.8864], ["O", "2i", 0.2638, 0.8119, 0.9388], ["O", "2i", 0.2745, 0.1195, 0.5499], ["O", "2i", 0.3422, 0.4887, 0.2033]], "relaxed_in": "r²SCAN", "before_relaxation": {"source": "a guess, made by putting other elements into another crystal's structure, with its cell estimated from like compounds, by learned potentials and a fit to DFT's volumes", "space_group": "P-1", "cell": {"a": 4.853, "b": 6.294, "c": 7.959, "alpha": 87.77, "beta": 87.55, "gamma": 88.86}, "sites": [["Si", "1a", 0, 0, 0], ["At", "2i", 0.0024, 0.7057, 0.3317], ["At", "2i", 0.4963, 0.789, 0.7446], ["O", "2i", 0.1584, 0.051, 0.1915], ["O", "2i", 0.1673, 0.5818, 0.6106], ["O", "2i", 0.1731, 0.2082, 0.8868], ["O", "2i", 0.2741, 0.8149, 0.9577], ["O", "2i", 0.2907, 0.136, 0.5426], ["O", "2i", 0.3527, 0.4875, 0.1962]]}}, "values": {"formation_energy_eV_per_atom": -0.705, "energy_above_hull_meV_per_atom": 100, "band_gap_eV": 2.32, "gap_is_direct": false, "least_direct_gap_eV": 2.67, "density_g_per_cm3": 7.34, "volume_Å3_per_atom": 14.11, "magnetic_order": "none", "formation_energy_with_spin_orbit_eV_per_atom": -0.576, "band_gap_with_spin_orbit_eV": 1.95, "least_direct_gap_with_spin_orbit_eV": 2.29, "dimensions_of_bonding": 3, "is_polar": false, "nearest_neighbours_Å": {"Si–O": 1.79, "At–O": 1.91}, "neighbours": {"Si": "6 O (4 at 1.79 and 2 at 1.80 Å) [SiO₆ octahedron, angles 87 to 93°]", "At1": "6 O (3 at 1.97 to 2.02 and 3 at 2.33 to 2.56 Å)", "At2": "5 O at 1.91 to 2.55 Å", "O1": "1 Si at 1.80 Å and 2 At at 2.08 and 2.40 Å", "O2": "3 At (1 at 2.02, 1 at 2.29 and 1 at 2.56 Å)", "O3 and O4": "1 Si at 1.79 Å and 1 At at 1.95 to 1.97 Å (Si–O–At 111 to 133°)", "O5 and O6": "2 At (1 at 1.91 to 1.98 and 1 at 2.33 to 2.55 Å) (128 to 135° apart)"}, "lowest_mixture_of_other_formulas": [{"formula": "At2O5", "space_group": "P2_1/c", "share_of_atoms": 0.824, "formation_energy_eV_per_atom": -0.33, "structure_is_by_analogy": true}, {"formula": "SiO2", "space_group": "P3_221", "share_of_atoms": 0.176, "formation_energy_eV_per_atom": -3.021, "structure_is_from": "the Materials Project"}], "energy_above_that_mixture_meV_per_atom": 100}, "notes_on_the_results": {"notes": ["DFT reaches this structure both by itself and after a learned potential has taken the relaxation's first steps. No distortion of lower symmetry was looked for, except any that an order of spins or orbitals brings, so the crystal may be unstable against one.", "Through its 6 O, Si shares edges with 2 At, and corners with 4 At. Through its 6 O, At1 shares edges with 1 Si and 1 At, and corners with 5 At (At–O–At 117 to 136°). Through its 5 O, At2 shares corners with 2 Si and 5 At (At–O–At 117 to 136°).", "The strongest bonds, judged by their lengths, form a three-dimensional network, which would be layers without the At–O bonds of 2.55 Å or more.", "The formation energy is relative to diamond Si, solid At₂ (a calculated form, as the solid has never been made) and O₂ molecules.", "The relaxed crystal is itself among the listed phases, one built by analogy with a form of SnI₄O₁₂.", "No moments survive from a start with parallel spins.", "The band gap is indirect, from the zone-boundary point k = (0, 0.5, 0.5) to Γ. The least direct gap lies at Γ. Here k is in the reciprocal axes of the conventional cell."]}, "run_times": {"relaxation_and_ground_state": ["The learned potential PET-MAD, first guess at the structure, which DFT may not use (17 atoms): 11 s on 4 vCPUs (Intel Xeon).", "Our DFT code, r²SCAN single point, 3 runs (17 atoms): from 22 s to 29 s (both of those: 40 k-points, spin-polarised) on 16 vCPUs (Intel Xeon), summing to 73 s.", "Our DFT code, r²SCAN single point (17 atoms, 24 k-points): 18 s on 4 vCPUs (Intel Xeon).", "Our DFT code, r²SCAN relaxation, unconverged (17 atoms, 40 k-points, 40 steps): 5.0 min on 16 vCPUs (Intel Xeon).", "Our DFT code, r²SCAN relaxation, 2 runs (17 atoms): 16 s (40 k-points, 3 steps) and 22 s (24 k-points, 10 steps) on 16 vCPUs.", "Our DFT code, r²SCAN single point with band energies, 2 runs (17 atoms, 40 k-points): 15 s (bands at 29 k-points) and 25 s (bands at 155 k-points) on 16 vCPUs (Intel Xeon).", "Our DFT code, r²SCAN+SOC single point with band energies, 2 runs (17 atoms, 24 k-points): 48 s (bands at 14 k-points) and 17 min (with a search for the band edges over many further k-points) on 16 vCPUs (Intel Xeon).", "Together these used 6.7 vCPU-hours."]}}